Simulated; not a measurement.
{"formula": "C4H11N9O8", "space_group": "P-1", "property": "effective masses", "method": {"name": "r²SCAN+rVV10 without spin–orbit coupling or phonons, as the bare bands' conductivity masses, averaged over each edge's carriers at 300 K", "program": "The DFT code and BoltzTraP2 26.3.1"}, "notes": ["A carrier's mass is the harmonic mean over directions.", "The distance to the next band is the least at one k-point, among the states within 0.1 eV of the edge.", "A density-of-states mass gives the effective density of states at 300 K, and can lie under the conductivity mass where a band isn't parabolic.", "Values are capped at 50 mₑ. A heavier mass is only rough, and the interpolation's noise can make it far too light.", "Coordinates of k are in the reciprocal axes of the conventional cell.", "The remaining notes are on the crystal's structure and ground state.", "In a crystal of molecules, the gap in r²SCAN+rVV10 was typically 35 to 45% narrower than by G₀W₀ in our tests."], "structure": {"cell": {"a": 6.146, "b": 8.436, "c": 12.527, "alpha": 109.05, "beta": 103.93, "gamma": 94.28}, "sites": [["C", "2i", 0.2232, 0.3616, 0.3065], ["C", "2i", 0.2426, 0.3109, 0.4582], ["C", "2i", 0.2574, 0.23, 0.5437], ["C", "2i", 0.2727, 0.031, 0.6172], ["H", "2i", 0.1753, 0.9579, 0.1174], ["H", "2i", 0.1194, 0.2698, 0.9229], ["H", "2i", 0.2186, 0.8197, 0.2428], ["H", "2i", 0.219, 0.7068, 0.3232], ["H", "2i", 0.229, 0.783, 0.0443], ["H", "2i", 0.2491, 0.9656, 0.433], ["H", "2i", 0.2551, 0.5733, 0.5627], ["H", "2i", 0.2801, 0.2148, 0.7888], ["H", "2i", 0.2832, 0.5353, 0.9165], ["H", "2i", 0.3182, 0.6724, 0.8584], ["H", "2i", 0.3864, 0.32, 0.9769], ["O", "2i", 0.1615, 0.8387, 0.1079], ["O", "2i", 0.2109, 0.1986, 0.1187], ["O", "2i", 0.2032, 0.4687, 0.1602], ["O", "2i", 0.243, 0.822, 0.3239], ["O", "2i", 0.2576, 0.3248, 0.9144], ["O", "2i", 0.2863, 0.6942, 0.7097], ["O", "2i", 0.3079, 0.963, 0.8104], ["O", "2i", 0.3342, 0.6566, 0.9334], ["N", "2i", 0.2112, 0.3414, 0.1862], ["N", "2i", 0.2299, 0.2319, 0.3457], ["N", "2i", 0.2304, 0.5137, 0.384], ["N", "2i", 0.242, 0.4791, 0.4817], ["N", "2i", 0.2581, 0.0609, 0.5165], ["N", "2i", 0.2736, 0.8706, 0.6153], ["N", "2i", 0.2693, 0.3071, 0.6549], ["N", "2i", 0.2789, 0.1817, 0.6998], ["N", "2i", 0.2909, 0.8485, 0.7166]], "relaxed_in": "r²SCAN+rVV10", "starting_structure": "a measured one from the Crystallography Open Database"}, "values": {"electron_mass_mₑ": 38, "electron_masses_by_direction_mₑ": {"at 8° from a": 20, "at 9° from [011]": 40, "at 20° from [01−1]": "over 50"}, "electron_density_of_states_mass_mₑ": 13, "effective_density_of_conduction_states_at_300_K_per_cm3": 1.2e+21, "conduction_bottom_at": "zone-boundary point k = (0.5, 0.5, −0.5)", "distance_to_the_next_conduction_band_eV": 0.01, "hole_mass_mₑ": 8.1, "hole_masses_by_direction_mₑ": {"at 11° from [1−10]": 3.6, "at 28° from a": 11, "normal to the ab plane": "over 50"}, "hole_density_of_states_mass_mₑ": 6.9, "effective_density_of_valence_states_at_300_K_per_cm3": 4.6e+20, "valence_top_at": "zone-boundary point k = (0, 0.5, 0)", "distance_to_the_next_valence_band_eV": 0.07}, "ground_state": {"method": "r²SCAN+rVV10", "program": "dft", "energy_above_hull_meV_per_atom": 342, "magnetic_order": "none"}, "notes_on_the_results": {"notes": ["Electrons, whose edge lies at the zone-boundary point k = (0.5, 0.5, −0.5): 20.1 mₑ at 8° from a, 40.1 at 9° from [011] and 280 at 20° from [01−1], with a harmonic mean of 38.4. Their density-of-states mass, with all bands and valleys, is 13.0 mₑ. At the edge's own wavevector, the next band lies 0.09 eV higher. Among the states within 0.1 eV of the edge, that vertical distance falls to about 0.01 eV.", "Holes, whose edge lies at the zone-boundary point k = (0, 0.5, 0): 3.58 mₑ at 11° from [1−10], 10.9 at 28° from a and 1600 normal to the ab plane, with a harmonic mean of 8.07. Their density-of-states mass, with all bands and valleys, is 6.95 mₑ. At the edge's own wavevector, the next band lies 0.21 eV lower. Among the states within 0.1 eV of the edge, that vertical distance falls to about 0.07 eV.", "The remaining notes are on the crystal's structure and ground state.", "Its volume ends 7% smaller than in the measured structure from which it began. The calculation leaves out thermal and zero-point expansion."], "on_the_method": {"known_error": "We have no test on crystals of molecules or on bands as narrow as its electrons' and holes', whose masses depend strongly on the functional, and whose real carriers often hop as small polarons."}}, "run_times": {"this_property": ["r²SCAN+rVV10 single point with band energies, 4 runs (64 atoms, 20 k-points): from 23 s (bands at 50 k-points) to 77 s (bands at 320 k-points) on 16 vCPUs, summing to 4.0 min.", "BoltzTraP2, band interpolation and Boltzmann transport (64 atoms, 4 bands, 212 irreducible k-points): 3 s on 4 vCPUs (AMD EPYC).", "Together these used 64 vCPU-minutes."]}}